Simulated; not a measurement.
{"formula": "BaGa2GeS6", "space_group": "C2/c", "property": "electric field gradients and quadrupole couplings", "method": {"name": "r²SCAN+rVV10", "program": "dft", "known_error": "In our tests on 74 crystals, 83 quadrupole couplings of various elements lay typically 10% from the measured ones, and within 25% four times in five, though small ones can be far off."}, "notes": ["The gradients are for atoms at rest. Vzz is the tensor's principal value of largest size. A coupling is the size of eQVzz/h, for the isotope's tabulated quadrupole moment Q (Stone, IAEA, INDC(NDS)-0833, 2021). A site's number counts its element's sites in the structure's order.", "The remaining notes are on the crystal's structure and ground state.", "The gap in r²SCAN+rVV10 is typically 20 to 30% too narrow, by our tests."], "caution": "Some of these results are doubtful; see the notes after them.", "values": {"sites": {"Ba": {"Vzz_1e21_V_per_m2": -6.79, "asymmetry": 0.96, "isotope": "137Ba", "quadrupole_coupling_size_MHz": 38.8, "highest_NQR_line_MHz": 22.1}, "Ga": {"Vzz_1e21_V_per_m2": -4.51, "asymmetry": 0.63, "Vzz_axis": "at 34° to its shortest bond (to S)", "isotope": "69Ga", "quadrupole_coupling_size_MHz": 18.7, "highest_NQR_line_MHz": 9.93}, "Ge": {"Vzz_1e21_V_per_m2": -3.54, "asymmetry": 0.85, "isotope": "73Ge", "quadrupole_coupling_size_MHz": 16.8, "highest_NQR_line_MHz": 2.62}, "S1": {"Vzz_1e21_V_per_m2": -14.0, "asymmetry": 0.81, "isotope": "33S", "quadrupole_coupling_size_MHz": 23.5, "highest_NQR_line_MHz": 13.0}, "S2": {"Vzz_1e21_V_per_m2": 14.5, "asymmetry": 0.79, "isotope": "33S", "quadrupole_coupling_size_MHz": 24.4, "highest_NQR_line_MHz": 13.4}, "S3": {"Vzz_1e21_V_per_m2": 11.0, "asymmetry": 0.86, "isotope": "33S", "quadrupole_coupling_size_MHz": 18.5, "highest_NQR_line_MHz": 10.3}}}, "structure": {"cell": {"a": 11.71, "b": 13.627, "c": 6.941, "beta": 112.88}, "sites": [["Ba", "4e", 0, 0.1583, 0.25], ["Ga", "8f", 0.2493, 0.0791, 0.8603], ["Ge", "4e", 0, 0.7017, 0.25], ["S", "8f", 0.0498, 0.3813, 0.0462], ["S", "8f", 0.1618, 0.2274, 0.7145], ["S", "8f", 0.1643, 0.0244, 0.0784]], "relaxed_in": "r²SCAN+rVV10", "starting_structure": "a calculated one from the Alexandria database"}, "ground_state": {"method": "r²SCAN+rVV10", "program": "dft", "energy_above_hull_meV_per_atom": 94, "magnetic_order": "none"}, "notes_on_the_results": {"notes": ["By Löwdin's projections, Ga's p orbital along the axis of Vzz holds 0.59 electrons, and the two across it 0.54 each on average. These counts move charge from anions to cations, so they compare only between sites with like neighbours, and to about 0.03 electron. In our tests an imbalance of under 0.2 electron followed the gradient poorly.", "Where the asymmetry is near 1, Vzz's sign and axis say little.", "The remaining notes are on the crystal's structure and ground state.", "The crystal lies 94 meV per atom above another structure of this formula, one from the Materials Project in space group P1."]}, "run_times": {"this_property": ["r²SCAN+rVV10 single point with electric field gradients (20 atoms, 90 k-points): 16 s on 16 vCPUs (AMD EPYC).", "r²SCAN+rVV10 single point (20 atoms, 90 k-points): 22 s on 16 vCPUs (AMD EPYC).", "Together these used 10 vCPU-minutes."]}}